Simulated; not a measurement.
{"material": "amorphous Hf₅₂Sr₁₉Si₁₈Zr₁₁ oxide", "nominal_atomic_percent": {"Hf": 18.51, "O": 64.41, "Si": 6.41, "Sr": 6.76, "Zr": 3.91}, "how_its_cells_were_made": "The learned potential PET-MAD-S 1.6 cooled 6 melts of about 101 atoms (starting temperature 4200 to 4500 K) at 93 to 98 K/ps, with its pressure corrected to DFT's, to 45% of their starting temperature, and then to 300 K in a few ps. VASP, in r²SCAN+rVV10 without spin, then relaxed each glass's atoms and volume at 0 K. Springs kept the hot anions from pairing. So fast a quench leaves more disorder than a real glass has, and the composition may really crystallise or unmix.", "cell": "Number 1 of 6. One cell's values scatter about the glass's.", "atoms_in_the_cell": {"Hf": 19, "O": 65, "Si": 6, "Sr": 7, "Zr": 4}, "structure": {"method": "A learned potential's quench, last relaxed in r²SCAN+rVV10 by our DFT code.", "cubic_cell_side_angstrom": 11.095, "positions_angstrom": {"Hf": [[1.23, 0.46, 3.69], [10.81, 3.17, 2.54], [10.73, 6.3, 7.89], [5.26, 3.4, 4.56], [3.3, 2.05, 1.81], [7.55, 9.13, 3.71], [9.65, 5.51, 0.57], [1.78, 8.36, 2.96], [1.93, 5.49, 0.68], [5.04, 9.74, 8.01], [7.95, 0.06, 8.6], [9.92, 3.36, 9.11], [8.74, 8.58, 6.8], [8.15, 8.76, 0.55], [0.23, 3.48, 5.91], [2.72, 5.18, 4.22], [3.93, 10.82, 5.13], [4.78, 9.41, 2.23], [5.37, 7.27, 5.33]], "O": [[0.61, 2.47, 9.55], [8.71, 3.69, 10.96], [10.9, 8.04, 6.37], [4.91, 0.47, 1.63], [7.28, 7.62, 5.33], [2.92, 8.93, 1.36], [3.24, 1.26, 11.05], [8.32, 7.8, 2.47], [6.67, 3.85, 5.94], [5.23, 2.69, 10.1], [9.03, 9.34, 5.05], [8.21, 3.76, 8.07], [3.66, 4.29, 8.96], [5.92, 0.51, 8.69], [8.13, 6.77, 0.03], [4.36, 10.09, 9.99], [1.59, 6.74, 7.76], [1.2, 0.21, 8.6], [10.48, 7.91, 9.14], [8.81, 6.62, 7.28], [2.81, 6.4, 10.3], [1.46, 8.98, 10.3], [2.08, 7.16, 4.92], [8.99, 1.45, 9.87], [1.7, 2.36, 6.92], [9.38, 4.65, 2.42], [7.01, 9.4, 7.6], [6.9, 9.88, 1.76], [10.43, 1.93, 7.4], [10.99, 1.9, 4.27], [0.76, 10.05, 2.58], [1.32, 1.89, 1.97], [4.73, 9.03, 6.02], [5.71, 10.57, 3.92], [11.07, 4.32, 7.7], [3.15, 0.8, 3.42], [3.75, 10.97, 7.17], [2.98, 4.79, 6.14], [5.23, 6.31, 7.09], [9.45, 10.27, 7.66], [10.09, 5.32, 9.68], [5.52, 5.26, 10.64], [8.29, 0.07, 3.49], [0.35, 4.29, 0.93], [3.59, 3.54, 3.26], [3.88, 8.08, 8.51], [4.66, 1.74, 5.38], [10.09, 9.23, 0.29], [2.46, 6.32, 2.37], [9.22, 3.45, 5.61], [0.97, 4.15, 3.96], [6.41, 2.79, 3.15], [3.39, 3.98, 0.57], [7.13, 1.48, 0.64], [5.2, 8.09, 0.64], [10.99, 5.67, 5.68], [5.7, 7.99, 3.35], [0.23, 6.9, 0.45], [7.73, 1.49, 6.87], [7.59, 10.0, 10.2], [4.86, 5.55, 4.24], [3.38, 9.23, 3.77], [9.68, 1.84, 1.41], [11.06, 7.51, 3.69], [1.78, 10.68, 5.34]], "Si": [[8.58, 2.09, 0.25], [0.45, 7.13, 5.18], [7.95, 3.08, 6.61], [0.81, 1.65, 8.12], [0.04, 8.26, 10.57], [4.46, 4.09, 10.37]], "Sr": [[7.11, 5.79, 8.85], [6.06, 6.13, 1.72], [4.11, 2.21, 7.68], [1.59, 9.31, 7.54], [0.82, 0.32, 11.02], [9.48, 0.52, 5.55], [8.79, 5.78, 4.53]], "Zr": [[3.37, 6.0, 7.92], [3.52, 8.32, 10.57], [5.19, 0.75, 10.65], [6.77, 0.85, 2.65]]}}, "density": {"method": "The volume that VASP's r²SCAN+rVV10 gave after the learned potential's quench.", "known_error": "It was 4% from the measured density (root mean square) in 45 oxide glasses and dense films.", "g_per_cm3": 6.78}, "thermal_conductivity": {"method": "Calculated by the harmonic theory of Allen and Feldman, in r²SCAN+rVV10 without spin, by our plane-wave PAW DFT code. That relaxed the cell's atoms again at its volume, to 0.003 eV/Å, and found its force constants by perturbation theory, at 500 eV and Γ. They were interpolated to 4×4×4 wavevectors, with the long-ranged forces of the Born charges. A mode's diffusivity sums its couplings to the others by the heat flux, and we gave that sum's delta function a Gaussian's standard deviation of 1.1 meV, which is four spacings of the lower half of the modes. The modes have Bose–Einstein statistics, and the structure is frozen at every temperature. Anharmonicity, the long free paths of sound waves, any electrons' heat and a film's interfaces are left out.", "known_error": "It usually reads low, and it failed its check on films. For about 55 bulk oxide glasses at room temperature, it gave a median 0.8 of the measured value, and 0.65 to 1.1 for eight in ten. About a quarter of those were measured as diffusivities, which we multiplied by our own heat capacities. For 19 oxide and nitride films the median was 0.8 too, but that range was 0.5 to 1.6, and it predicted the changes between one laboratory's films no better than assuming none. In–Zn and In–Ga–Zn oxides read 0.45 to 0.75, and no oxide of Hf or Zr could be checked. Other temperatures are nearly unchecked, and the cold values can be much lower still, as Si₃N₄'s was at 100 K.", "cautions": ["Some of these results are doubtful; see the notes after them."], "at_300_k_w_per_m_k": 0.675, "along_x_y_and_z_at_300_k_w_per_m_k": [0.584, 0.732, 0.707], "by_temperature_w_per_m_k": {"100 K": 0.369, "150 K": 0.486, "200 K": 0.571, "250 K": 0.631, "300 K": 0.675, "400 K": 0.729, "500 K": 0.76, "600 K": 0.779}, "notes_on_the_results": {"cautions": ["In this cell, some interpolated modes away from Γ are imaginary, and are left out."]}}, "dielectric_response": {"method": "Perturbation theory in r²SCAN+rVV10 by our DFT code, on a shifted 2×2×2 mesh, with the ions' part from the harmonic modes at Γ. One soft mode can dominate that part in a cell.", "known_error": "These weren't themselves checked against measurements. In 356 oxide cells both constants were a median 2% above those of a method in VASP, whose static constant erred by about 25% against measured oxides. That one was 1.6 to 1.8 times too high for five of nine films with much La or Zr, and only 0.4 to 0.6 of the four highest measured constants, those of Nb₂O₅, SrTa₂O₆, LaLuO₃ and a bismuth borate.", "electronic_dielectric_constant": 3.69, "static_dielectric_constant": 14.8, "mean_born_charges_e": {"Hf": 4.62, "O": -2.24, "Si": 3.31, "Sr": 2.62, "Zr": 4.9}}, "run_times": ["r²SCAN+rVV10 relaxation, perturbation theory with a field and Allen–Feldman sums in our DFT code (101 atoms): 818 s on 16 vCPUs (AMD EPYC)."]}